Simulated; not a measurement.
{"formula": "Sr3(BO3)P", "space_group": "P6_3/mmc", "property": "point defect", "of": {"defect": "Be on B's site"}, "method": {"name": "r²SCAN supercell at one k-point, searched from several starting structures in PBEsol, corrected for its size, and set against HSE06's band edges", "program": "VASP 6.6.1, with our DFT code for the band edges and the permittivity, and pydefect 0.10.1 for the correction", "known_error": "Twenty-four acceptors' levels were 0.26 eV from measured ones on average, and mostly too deep, and localised holes were up to 0.8 eV too deep; formation energies were 0.5 eV off for Schottky and Frenkel pairs, nearly all in halides, and a like calculation of neutral oxygen vacancies was 0.8 eV off."}, "notes": ["Charges from +1 to −1 were calculated, in a supercell of 64 atoms whose images lie 10.5 Å apart. There, at one mean-value k-point, away from Γ, VASP relaxed seven defect structures with PBEsol, and then, with r²SCAN, the best at each charge that the defect held. A relaxation stops, often at its first step in the second functional, once it is predicted to gain under 4 meV more in the first or 8 meV in the second, and that gain is counted. One that runs out of steps may have up to 50 meV left. The size correction (after Kumagai and Oba) uses a static permittivity of 10.5 to 12.6 by axis.", "Aligned by the mean electrostatic potential, HSE06's valence-band top lies 0.37 eV below r²SCAN's, and its conduction-band bottom 0.03 eV below r²SCAN's, whose gap is 2.57 eV with the supercell's settings. Unless it is said below, a deep level stays put while those edges move, so its depth changes by that edge's shift.", "The remaining notes are on the crystal's structure and ground state.", "The gap in r²SCAN is typically 20 to 30% too narrow, by our tests."], "caution": "Some of these results are doubtful; see the notes after them.", "values": {"host_band_gap_eV": 2.91, "stable_charges": [0, -1], "further_charges_may_be_stable": true, "transition_levels": [{"charges": "0/-1", "above_valence_band_eV": 0.43, "below_conduction_band_eV": 2.48}], "formation_energy_with_fermi_level_at_valence_band_top_eV": {"0": 1.54, "-1": 1.98}, "formation_energy_with_fermi_level_in_mid_gap_eV": 0.52, "growth_for_these_energies": {"favours_the_defect": "most", "chemical_potentials_from_elements_at_0_K_eV": {"Be": -1.59, "B": -1.76}, "in_equilibrium_with": ["solid SrO from the Materials Project", "solid SrP from the Materials Project", "solid SrBe₃O₄ from the Materials Project"]}, "unpaired_electrons": {"0": 1, "-1": 0}, "capture_of_a_carrier": {"charge_before": 0, "captures": "electron", "zero_phonon_line_eV": 2.48, "relaxation_energy_eV": 0.37, "mean_phonon_energy_meV": 44, "huang_rhys_factor": 8.4, "classical_barrier_to_nonradiative_capture_eV": 3.04, "emission_peak_if_radiative_eV": 2.11, "emission_width_at_300_K_eV": 0.36}}, "structure": {"cell": {"a": 5.262, "c": 12.742}, "sites": [["Sr", "2b", 0, 0, 0.25], ["Sr", "4f", "1/3", "2/3", 0.6009], ["B", "2c", "1/3", "2/3", 0.25], ["P", "2a", 0, 0, 0], ["O", "6h", 0.4845, 0.969, 0.25]], "relaxed_in": "r²SCAN", "starting_structure": "a measured one from the Crystallography Open Database"}, "ground_state": {"method": "r²SCAN", "program": "our DFT code", "energy_above_hull_meV_per_atom": 0, "magnetic_order": "none"}, "notes_on_the_results": {"notes": ["At the level (0/−1) the hole is localised on a single P (one with 8 Sr neighbours), though it is at the point of spreading. Its energy is taken from the orbital that it empties, in the distorted cell with that orbital filled, since r²SCAN would spread it out, and moves with the valence-band top from r²SCAN to HSE06. It isn't known whether the defect can turn positive, since no starting structure put a second hole into the first one's distortion.", "At a charge of −1, it has 3 O at 1.52 Å, where B had 3 O at 1.38 Å. At a charge of 0 the defect has the localised hole. 60% of its orbital is on one P, with 12% on another P, 6.3 Å away. The first P's 8 bonds to Sr, of 3.16 to 3.31 Å, lengthen by between 0.04 and 0.09 Å.", "At a charge of 0 the defect can capture an electron from the conduction-band bottom, which frees 2.48 eV. The atoms then move, and give 0.37 eV to phonons, so the emission peaks at 2.11 eV. Of that relaxation, 0.19 eV is the correction for the cell's size, mostly for the ions' polarisation beyond it. The motion and its forces are only those within the cell. By the forces that set off that motion, the phonons' mean energy is 44 meV, and so the Huang–Rhys factor is 8.4. That makes the band 0.30 eV wide at half its height in the cold, and 0.36 eV at 300 K. The two states' parabolas cross 3.0 eV up, which is the classical barrier to capture without light. Any error in HSE06's gap passes into these energies. For the capture's relaxation, the trapped hole's structure was relaxed again, with a looser limit on the hole's spread, until its atoms came to rest. It then has 73% of its orbital on its two leading atoms, and is bound 0.02 eV more deeply. Its level and structure as given here, and the energy that is freed, are from before that last step. Stiff modes rule the phonons' mean energy, so the Huang–Rhys factor is a lower bound. In our tests in GaN, this method's emission peaks were 0.15 to 0.9 eV too low.", "By this method a hole also traps itself in the perfect crystal, by 0.20 eV, so no more than the rest of its depth binds it to the defect.", "O₂ is taken as no richer than at 1000 K and 1 bar, and all else is at 0 K. With the Fermi level less than 0.93 eV below the conduction-band bottom its energy is below zero, so it would form until it had pushed the Fermi level back.", "Only the nearest neighbours are listed, so longer bonds may be left out. HSE06 often makes so wide a gap too narrow, by a few tenths of an eV or, in the widest, by over 2 eV, so levels may lie further from one edge or both than is given, and one just inside the true gap may be missed. The edges' error also passes into the formation energies of charged states, and of those with a shallow or localised carrier."]}, "run_times": {"this_property": ["Our DFT code, r²SCAN single point (16 atoms, 50 k-points): 11 s on 4 vCPUs (AMD EPYC).", "Our DFT code, HSE06 single point with band energies (16 atoms, 50 k-points, bands at 2 k-points): 55 s on 16 vCPUs (AMD EPYC).", "Our DFT code, r²SCAN single point with band energies (16 atoms, 108 k-points, bands at 4 k-points): 12 s on 4 vCPUs (AMD EPYC).", "Our DFT code, r²SCAN DFPT Γ-point phonons, permittivity and Born charges with their ground state (16 atoms, 75 k-points, further k-points of its own for the field's response): 39 s on 16 vCPUs (AMD EPYC).", "pydefect, finite-size charge corrections, 11 runs: 2 to 5 s each on 4 vCPUs, summing to 29 s.", "Its runs, timed or not, include those on the perfect crystal, and any on an element, but not those behind its hull of competing phases."]}}